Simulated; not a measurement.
{"formula": "Ir4SnBi12", "space_group": "Im-3", "property": "Mössbauer parameters", "of": {"nucleus": "119Sn"}, "method": {"name": "r²SCAN+rVV10", "program": "dft", "known_error": "In our tests its isomer shifts missed 27 measured ones by 0.12 mm/s on average, and its splittings were typically a quarter off, and too large for tin(II)."}, "notes": ["The parameters are for atoms at rest. Velocities are for the γ ray of 23.87 keV.", "The isomer shift is against CaSnO₃ or SnO₂, from the density at the nucleus by a straight line that is fitted to the measured shifts of 27 sites. How well it ranks similar crystals hasn't been tested.", "The values leave out spin–orbit coupling."], "values": {"sites": {"Sn": {"isomer_shift_mm_per_s": 3.19, "quadrupole_splitting_mm_per_s": 0}}}, "structure": {"cell": {"a": 9.731}, "sites": [["Ir", "8c", 0.25, 0.25, 0.25], ["Sn", "2a", 0, 0, 0], ["Bi", "24g", 0, 0.1562, 0.3329]], "relaxed_in": "r²SCAN+rVV10", "starting_structure": "a calculated one from the Alexandria database"}, "ground_state": {"method": "r²SCAN+rVV10", "program": "dft", "energy_above_hull_meV_per_atom": 57, "magnetic_order": "none"}, "notes_on_the_results": {"notes": ["By Löwdin's projections, Sn's valence shell holds 1.86 s and 2.07 p electrons. These counts move charge from anions to cations, so they compare only between sites with like neighbours, and to about 0.03 electron. In a few test crystals an s electron was worth about +3.6 mm/s of shift, and a p electron −0.4."]}, "run_times": {"this_property": ["r²SCAN+rVV10 single point with electric field gradients, 2 runs (17 atoms): 17 s (6×6×6 k-mesh) and 29 s (8×8×8 k-mesh) on 16 vCPUs (Intel Xeon).", "r²SCAN+rVV10 single point (17 atoms, 6×6×6 k-mesh): 20 s on 16 vCPUs (Intel Xeon).", "Together these used 18 vCPU-minutes."]}}